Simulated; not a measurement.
{"formula": "Cu2O", "space_group": "Pn-3m", "property": "core-level shift in X-ray photoemission", "of": {"line": "Cu 2p", "reference": "copper, in space group 225"}, "method": {"name": "r²SCAN without spin–orbit coupling, with a core electron taken out of one atom in a supercell of 48 atoms, and the valence electrons relaxed (ΔSCF). Our own script subtracts the reference crystal's result", "program": "VASP 6.6.1, with our DFT code and pydefect 0.10.1 for a charged supercell's images", "known_error": "In our tests on 16 lines of oxides with a gap, 11 shifts were 0.4 to 1.5 eV above the measured ones, by 1.1 on average, and the others, which were Ti's and those of the narrow-gap Bi₂O₂Se, were up to 0.8 below them."}, "notes": ["The hole leaves the supercell charged. The screening part includes a correction of +0.29 eV for its periodic images, with the electrons' permittivity of 8.3 that our DFT code gives in r²SCAN.", "Counted from the valence band's top, as the known error's measurements of such crystals are too, a shift tells as much of that top as of the atom's charge. Counted from the Fermi level, as most spectra are, the line would lie higher by up to that top's real distance from the conduction band. The top is r²SCAN's, whose error differs between kinds of state, so a small shift between two crystals with unlike tops may be the functional's.", "A positive shift is a higher binding energy than the reference's. The initial-state part is from the level's depth in the ground state, and the screening part is positive where the hole is screened less well than in the reference. Satellites, vibrations and surfaces are left out.", "The level's depth is from the crystal's own cell, and the screening part from two runs of the supercell with the same settings, with the hole and without. There the hole's atom is a species of its own, and the others may have softer PAW files.", "The reference was calculated at its measured structure.", "The remaining notes are on the crystal's structure and ground state.", "r²SCAN binds monovalent Cu in oxides too weakly against divalent Cu and the metal, by about 0.1 eV for each Cu atom in our test against measurement. So it makes Cu₂O unstable against CuO and Cu, though the real one is stable.", "r²SCAN puts Cu's and Ag's filled d levels too high, so such a compound's gap is typically 0.8 to 1.5 eV too narrow, and can close."], "structure": {"origin_choice": 2, "cell": {"a": 4.246}, "sites": [["Cu", "4b", 0, 0, 0], ["O", "2a", 0.25, 0.25, 0.25]], "relaxed_in": "r²SCAN", "starting_structure": "a measured one from the Crystallography Open Database"}, "values": {"binding_energy_from_the_valence_band_top_eV": 932.58, "binding_energy_shift_eV": -0.12, "initial_state_part_eV": -0.82, "screening_part_eV": 0.7, "counted_from": "the valence band's top", "reference_counted_from": "the Fermi level"}, "ground_state": {"method": "r²SCAN", "program": "our DFT code", "energy_above_hull_meV_per_atom": 27, "magnetic_order": "none"}, "run_times": {"this_property": ["Our DFT code, r²SCAN DFPT permittivity and Born charges with their ground state (6 atoms, 500 k-points, 500-point k-mesh for the density and further k-points of its own for the field's response): 26 s on 4 vCPUs (AMD EPYC).", "pydefect, image-charge correction: 1 s on 4 vCPUs (Intel Xeon).", "Its runs, timed or not, include those on its reference."]}}